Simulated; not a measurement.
{"formula": "Ca5Ga2As6", "space_group": "Pbam", "property": "point defect", "of": {"defect": "Ge on As's site", "site": ["As", "4h", 0.019, 0.407, 0.5]}, "method": {"name": "r²SCAN supercell at one k-point, searched from several starting structures in PBEsol, corrected for its size, and set against HSE06's band edges", "program": "VASP 6.6.1, with our DFT code for the band edges and the permittivity, and pydefect 0.10.1 for the correction", "known_error": "Twenty-four acceptors' levels were 0.26 eV from measured ones on average, and mostly too deep, and localised holes were up to 0.8 eV too deep; formation energies were 0.5 eV off for Schottky and Frenkel pairs, nearly all in halides, and a like calculation of neutral oxygen vacancies was 0.8 eV off."}, "notes": ["Only the nearest neighbours are listed, so longer bonds may be left out."], "caution": "Some of these results are doubtful; see the notes after them.", "structure": {"cell": {"a": 11.38, "b": 13.171, "c": 4.144}, "sites": [["Ca", "2a", 0, 0, 0], ["Ca", "4g", 0.0888, 0.2518, 0], ["Ca", "4g", 0.175, 0.5145, 0], ["Ga", "4h", 0.1723, 0.7121, 0.5], ["As", "4g", 0.1613, 0.8185, 0], ["As", "4h", 0.019, 0.407, 0.5], ["As", "4h", 0.1561, 0.0976, 0.5]], "relaxed_in": "r²SCAN", "starting_structure": "a measured one from the Crystallography Open Database"}, "values": {"host_band_gap_eV": 0.7, "stable_charges": [0, -1], "further_charges_may_be_stable": true, "transition_levels": [{"charges": "0/-1", "above_valence_band_eV": 0.47, "below_conduction_band_eV": 0.24, "kind": "hole localised at the defect"}], "formation_energy_with_fermi_level_at_valence_band_top_eV": {"+1": 0.48, "0": 0.47, "-1": 0.93}, "formation_energy_with_fermi_level_in_mid_gap_eV": 0.47, "growth_for_these_energies": {"favours_the_defect": "most", "chemical_potentials_from_elements_at_0_K_eV": {"Ge": 0.0, "As": -0.55}, "in_equilibrium_with": ["elemental Ge", "solid Ca₃Ga₂As₄ (structure by analogy)", "solid Ca₃GaAs₃ from the Materials Project"]}, "unpaired_electrons": {"0": 1, "-1": 0}}, "ground_state": {"method": "r²SCAN", "program": "our DFT code", "energy_above_hull_meV_per_atom": 0, "magnetic_order": "none"}, "notes_on_the_results": {"notes": ["Charges from +1 to −1 were calculated, in a supercell of 78 atoms whose images lie 11.4 Å apart. There, at one mean-value k-point, away from Γ, VASP relaxed ten defect structures with PBEsol, and then, with r²SCAN, the best at each charge that the defect held. A relaxation stops, often at its first step in the second functional, once it is predicted to gain under 4 meV more in the first or 8 meV in the second, and that gain is counted. One that runs out of steps may have up to 50 meV left. The size correction (after Kumagai and Oba) uses a static permittivity of 15.6 to 19.2 by axis, from our DFT code's perturbation theory with r²SCAN. That functional gives this crystal a direct gap of only 0.39 eV, so the permittivity is a rough one, from a coarse k-mesh that avoids the points of high symmetry. Of three sites it is on the one that is lowest at a charge of −1, by 0.34 and 0.81 eV in PBEsol. Its other charges were started only there, and on another site its levels may differ.", "Aligned by the mean electrostatic potential, HSE06's valence-band top lies 0.17 eV below r²SCAN's, and its conduction-band bottom 0.15 eV above r²SCAN's, whose gap is 0.37 eV with the supercell's settings. Unless it is said below, a deep level stays put while those edges move, so its depth changes by that edge's shift.", "At the level (0/−1) the hole is localised on a single Ge (one with 1 As and 1 Ga neighbours). Its energy is taken from the orbital that it empties, in the distorted cell with that orbital filled, since r²SCAN would spread it out, and moves with the valence-band top from r²SCAN to HSE06. In our tests holes that spread this far over their neighbours came out 0.2 to 0.3 eV too deep in a cell of the usual size. It isn't known whether the defect can turn positive, since no starting structure put a second hole into the first one's distortion.", "At a charge of −1, it has 1 As at 2.53 Å, 1 Ga at 2.60 Å and 4 Ca at 2.97 to 3.03 Å, where As had 1 As at 2.49 Å, 1 Ga at 2.68 Å and 4 Ca at 3.02 to 3.07 Å. At a charge of 0 the defect has the localised hole. 28% of its orbital is on one Ge, with 26% in all on three As nearby. The Ge's bond to As, of 2.53 Å, shortens by 0.06 Å, and its bond to Ga, of 2.60 Å, hardly changes. Farther out, two Ca at 3.23 Å move most, by 0.07 Å.", "The following capture's numbers are only for information, and aren't settled, since the carrier is loosely trapped, and in GaN such a one's emission came out 0.8 eV too low. At a charge of 0 the defect can capture an electron from the conduction-band bottom, which frees 0.24 eV. The atoms then move, by 1.4 amu^½ Å in mass-weighted distance, and give 0.19 eV to phonons, so the emission peaks at 0.04 eV. Of that relaxation, 0.07 eV is the correction for the cell's size, mostly for the ions' polarisation beyond it. The motion and its forces are only those within the cell. By the forces that set off that motion, the phonons' mean energy is 27 meV, and so the Huang–Rhys factor is 7.2. That makes the band 0.17 eV wide at half its height in the cold, and 0.25 eV at 300 K. The two states' parabolas cross 0.00 eV up, which is the classical barrier to capture without light. Any error in HSE06's gap passes into these energies.", "Not every starting structure settled in the search for a distortion that traps a hole at a charge of −1, so a lower state at a charge of 0 may have been missed.", "Whether the perfect crystal traps a hole as deeply isn't known.", "The remaining notes are on the crystal's structure and ground state.", "In r²SCAN, a gap as narrow as this crystal's is often half the real one, or less."]}, "run_times": {"this_property": ["Our DFT code, r²SCAN single point (26 atoms, 20 k-points): 24 s on 4 vCPUs (AMD EPYC).", "Our DFT code, HSE06 single point with band energies (26 atoms, 24 k-points, bands at 2 k-points): 5.7 min on 32 vCPUs (AMD EPYC).", "Our DFT code, r²SCAN single point with band energies (26 atoms, 32 k-points, bands at 4 k-points): 29 s on 4 vCPUs (AMD EPYC).", "Our DFT code, r²SCAN DFPT permittivity and Born charges with their ground state (26 atoms, 12 k-points): 6.8 min on 16 vCPUs (AMD EPYC).", "Our DFT code, r²SCAN DFPT Γ-point phonons with their ground state (26 atoms, 12 k-points): 34 min on 16 vCPUs (AMD EPYC).", "pydefect, finite-size charge corrections, 17 runs: 2 to 4 s each on 4 vCPUs (AMD EPYC), summing to 43 s.", "Its runs, timed or not, include those on the perfect crystal, and any on an element, but not those behind its hull of competing phases."]}}